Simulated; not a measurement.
{"formula": "Sc2Zr2N3", "space_group": "C2/m", "property": "orbital make-up of the electronic states", "method": {"name": "r²SCAN, with Löwdin's projections of the states", "program": "our DFT code", "known_error": "In our tests on 61 crystals, our DFT code and VASP agreed within 0.05 eV on a centre and 1 point on a share nine times in ten, but another choice of orbitals often changes a share by 10 to 60% of itself, and typically moves a centre by 0.1 eV, or by 0.3 for an early metal's d and 0.7 for a metal's p."}, "notes": ["Our DFT code projects the states on free atoms' orbitals, made orthogonal by Löwdin's method, and our own script averages over energy, so counts and shares are approximate.", "A shell's centre is the mean energy of the middle 80% of its filled states, over all its element's atoms, and its marks are the means around their 10% and 90% points. Its count includes its share of the bonds, so a formally empty shell has one too.", "What a shell has below the lowest energy that is counted, as in the 2s bands of N, O and F, is left out, so its count can be short.", "Energies are from the Fermi level, and states are counted down to −12 eV. A shell may have gaps between its marks, so its centre is a mean and needn't be a level. Weight in a distant band can pull a mark far out, and the centre too.", "Densities of states are of both spins, and are converged to about 5%, except beside narrow peaks and in dips. Those at the Fermi level are averaged over about 0.1 eV, so beside a steep edge they take in its tail.", "The rest of the states lies in shells that aren't named, such as most elements' outer s, or in no orbital, as between the atoms. Most metals' empty p shells aren't projected on, so their neighbours' counts and shares take in part of that weight.", "The d shell of Sc is wide enough to take in part of the neighbours' states, so its weight in the filled states and at the Fermi level can be too high."], "structure": {"cell": {"a": 10.711, "b": 3.237, "c": 5.571, "beta": 101.11}, "sites": [["Sc", "4i", 0.3734, 0, 0.1184], ["Zr", "4i", 0.1334, 0, 0.3643], ["N", "2a", 0, 0, 0], ["N", "4i", 0.2491, 0, 0.7554]], "relaxed_in": "r²SCAN", "starting_structure": "a calculated one from the Alexandria database"}, "values": {"filled_shells": {"Sc 3d": {"electrons_per_atom": 1.6, "centre_eV": -2.94, "lower_mark_eV": -5.4, "upper_mark_eV": -0.4}, "Zr 4d": {"electrons_per_atom": 2.6, "centre_eV": -2.86, "lower_mark_eV": -5.6, "upper_mark_eV": -0.3}, "N 2p": {"electrons_per_atom": 4.2, "centre_eV": -4.45, "lower_mark_eV": -5.7, "upper_mark_eV": -3.3}}, "states_at_the_fermi_level_per_eV_per_atom": 0.33, "mean_states_per_eV_per_atom_in_ranges_from_the_fermi_level": {"−1.5 to 0 eV": 0.39, "−0.3 to 0 eV": 0.39, "0 to 0.3 eV": 0.36, "0 to 1.5 eV": 0.39}, "shares_at_the_fermi_level_percent": {"Zr 4d": 57, "Sc 3d": 29, "N 2p": 9, "the rest": 5}, "states_at_the_fermi_level_per_eV_per_atom_of_its_element": {"Sc 3d": 0.34, "Zr 4d": 0.67, "N 2p": 0.066}}, "ground_state": {"method": "r²SCAN", "program": "our DFT code", "energy_above_hull_meV_per_atom": 77, "magnetic_order": "none"}, "notes_on_the_results": {"notes": ["Within 1.5 eV of the Fermi level the density of states, per eV and atom and averaged over about 0.1 eV, is highest (0.56) at −1.45 eV. It stays above half of that from −1.68 to −0.98 eV, which reaches beyond those 1.5 eV. Within 1.5 eV of the Fermi level it is lowest (0.27) at −0.90 eV."]}, "run_times": {"this_property": ["Our DFT code, r²SCAN single point with density of states (7 atoms, 847 k-points, 5,292-point k-mesh for the density of states): 29 s on 16 vCPUs (AMD EPYC)."]}}